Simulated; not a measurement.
{"formula": "YTiSi2O7", "space_group": "C2", "property": "band gap and magnetic moments under pressure", "method": {"name": "r²SCAN+U (U = 1.4 eV on Ti), from cells of slightly less and more volume with the shape and atoms relaxed, at 0 K", "program": "dft", "known_error": "In our tests of r²SCAN on nine mostly stiff crystals without moments, the gap's dE/d ln V was on average 1.0 eV from the measured one and its dE/dP 7 meV per GPa, though a soft crystal's error per GPa can be many times that, and those tests say nothing of a magnet's slopes."}, "notes": ["The remaining notes are on the crystal's structure and ground state.", "r²SCAN+U can choose the wrong magnetic order, or give one to a crystal that really has none.", "A U can give moments to a compound with one d electron that really has none, as it does the metal SrVO₃, and VO₂, whose ions really pair."], "caution": "Some of these results are doubtful; see the notes after them.", "values": {"gap_slope_with_pressure_meV_per_GPa": -3.9, "gap_slope_with_log_volume_eV": 0.6, "least_direct_gap_slope_with_log_volume_eV": 0.68, "log_moment_slope_with_log_volume": 0.13, "hydrostatic_bulk_modulus_GPa": 153}, "structure": {"cell": {"a": 6.653, "b": 8.604, "c": 4.641, "beta": 100.57}, "sites": [["Y", "2a", 0, 0, 0], ["Ti", "2a", 0, 0.614, 0], ["Si", "4c", 0.2206, 0.293, 0.4142], ["O", "2b", 0, 0.2433, 0.5], ["O", "4c", 0.1187, 0.8003, 0.2797], ["O", "4c", 0.2104, 0.453, 0.228], ["O", "4c", 0.2354, 0.6463, 0.791]], "relaxed_in": "r²SCAN+U (U = 1.4 eV on Ti)", "starting_structure": "a calculated one from the Alexandria database"}, "ground_state": {"method": "r²SCAN+U", "program": "dft", "energy_above_hull_meV_per_atom": 0, "band_gap_eV": 2.14, "magnetic_order": "ferromagnetic", "kind_of_order_is_decided_in_this_method": false}, "notes_on_the_results": {"notes": ["With 2% less and more volume (steps of 0.02 in ln V), and the shape and atoms relaxed, in the same magnetic order, the pressure changes by +3.14 and −2.97 GPa, which is a bulk modulus of 153 GPa. Each 1% of volume changes a by 0.17%, b by 0.50% and c by 0.36%, and the angles too.", "The r²SCAN+U gap changes by −12 meV when squeezed and by +12 meV when stretched, so dE/d ln V is 0.60 eV and dE/dP is −3.9 meV per GPa.", "The least direct gap changes by −15 meV when squeezed and by +12 meV when stretched, so its dE/d ln V is 0.68 eV and its dE/dP is −4.5 meV per GPa.", "The integral of the spin density's size, which is 0.10 μB per atom, changes by −0.25% when squeezed and by +0.28% when stretched, so d ln m/d ln V is 0.13. The net moment doesn't change.", "A slope of under 1 eV in the volume is within the method's error, so even its sign is unsure.", "The remaining notes are on the crystal's structure and ground state.", "The magnetic order is undecided, since the lowest states are too close to rank with confidence.", "The gap depends on the order: in r²SCAN+U and on the same k-points, another state, with opposed spins and no net moment, has a gap that is 0.08 eV wider."]}, "run_times": {"this_property": ["r²SCAN+U relaxation in a fixed cell, 7 runs (11 atoms, 324 k-points, spin-polarised): from 26 s (2 steps) to 60 s (5 steps) on 16 vCPUs (AMD EPYC), summing to 4.9 min.", "r²SCAN+U single point with band energies, 3 runs (11 atoms, 324 k-points, spin-polarised): from 18 s to 24 s (both of those: bands at 75 k-points) on 16 vCPUs (AMD EPYC), summing to 63 s.", "Together these used 95 vCPU-minutes."]}}